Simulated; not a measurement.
{"formula": "Ba2Al3Ge", "space_group": "Pmm2", "property": "optical response and colour of a metal", "method": {"name": "r²SCAN", "program": "dft", "known_error": "In our tests on 21 metals, its reflectance near 633 nm missed the measured one by 4 percentage points in the median, but by 19 to 28 in copper, TiN and AuAl₂, and in an earlier test by 38 in VN."}, "notes": ["The spectrum is that of independent particles, without local fields or spin–orbit coupling. The free electrons' damping isn't calculated, but taken as 0.1 eV. The transitions between bands are smeared by 0.1 eV, and their lifetimes, which would smooth peaks and dips, are left out.", "A reflectance is a flat surface's at normal incidence, and the colour is that of its mirror reflection in daylight. They and ε are means over polarisations. The film is free-standing and has that mean ε, and the sunlight is AM1.5G. The sphere is far smaller than the wavelength, and a value for a range is a mean over photon energy. The dip is the lowest clear local minimum from 390 to 750 nm, and its place is only rough.", "The lowest plasmon is taken as the first energy at which ε₁ rises through zero with an ε₂ under 2, or under 5 if that zero is sharp. The strongest peak of energy loss can lie far higher. Over 8 eV ε₁ often grazes zero, so the plasmon can be many eV wide, and another zero could have counted. Its energy hasn't been tested against measurement."], "structure": {"cell": {"a": 4.486, "b": 5.196, "c": 7.754}, "sites": [["Ba", "1a", 0, 0, 0], ["Ba", "1c", 0.5, 0, 0.4894], ["Al", "1b", 0, 0.5, 0.3268], ["Al", "1b", 0, 0.5, 0.6645], ["Al", "1d", 0.5, 0.5, 0.83], ["Ge", "1d", 0.5, 0.5, 0.1589]], "relaxed_in": "r²SCAN", "starting_structure": "a calculated one from the Alexandria database"}, "values": {"unscreened_plasma_energy_of_free_electrons_eV": 2.44, "least_unscreened_plasma_energy_over_polarisations_eV": 2.18, "polarisation_of_plasmon_and_onset": "along a", "lowest_plasmon_eV": 10.63, "interband_onset_eV": null, "reflectance_percent": {"450 nm": 44, "550 nm": 38, "633 nm": 42, "650 nm": 42}, "permittivity_at_633_nm": {"ε1": 5.4, "ε2": 14}, "dip_in_reflectance": {"wavelength_nm": 550, "reflectance_percent": 38}, "interband_ε2": {"0.5 eV": 7.6, "0.75 eV": 9.0, "1 eV": 10, "1.25 eV": 14, "1.5 eV": 14, "2 eV": 13, "3 eV": 14, "5 eV": 7.4}, "colour_CIELAB": {"L*": 69, "a*": 4, "b*": -6, "C*": 7}, "sunlight_absorbed_by_an_opaque_piece_percent": 58, "daylight_through_a_10_nm_film_percent": 34, "width_of_hyperbolic_range_eV": 0.0, "absorption_of_a_small_sphere_in_water_um2_per_um3": {"400 to 700 nm": 12, "700 to 1350 nm": 5.4}, "mean_interband_ε2_from_800_to_2500_nm": 11}, "ground_state": {"method": "r²SCAN", "program": "dft", "energy_above_hull_meV_per_atom": 28, "magnetic_order": "none"}, "notes_on_the_results": {"notes": ["The free electrons' plasma energy is 2.44 eV (2.6 along a, 2.2 along b and 2.5 along c). The plasmon is given for light polarised along a, where the crystal conducts best. That polarisation's ε₁ first rises through zero at 0.62 eV, but with an ε₂ of 13 that is too damped to count as a plasmon. The lowest zero that is sharp, or has little loss, is the plasmon at 10.63 eV.", "Up to 8 eV, the mean ε₂ of the transitions between bands has local peaks of 15 at 1.8 eV and 15 at 2.8 eV. For light polarised along a, the ε₂ of the transitions between bands is already over 1 at 0.3 eV, the lowest energy that is looked at, so no onset is given. A clear window, in which it stays under 1 just above the plasmon, is looked for only where the plasmon lies under 5 eV.", "At 633 nm, by axis, ε is 7.0 + 20i along a, 6.7 + 6.4i along b and 2.6 + 16i along c. Depending on the polarisation, it reflects 49% along a, 29% along b and 48% along c, a contrast of 20 points.", "The absorption of a small sphere of it in water has no strong, clear peak between 0.5 and 5 eV, but rises to 83 μm² per μm³ by 5 eV. The sphere's plasmon needs ε₁ near −3.5 and a small ε₂.", "From 2.79 eV to 4.88 eV, ε₁ is negative for one polarisation and positive for another, and that is the widest of several such stretches. But to count as hyperbolic it has to be larger in size than ε₂ in both, and no such range is 0.05 eV wide. Within that stretch it comes nearest at 4.00 eV, where ε is −4.0 + 9.0i along a, 6.1 + 11i along b and −4.2 + 7.8i along c."]}, "run_times": {"this_property": ["r²SCAN single point with independent-particle optics (6 atoms, 336 k-points, 60 empty bands, k·p interpolation between the k-points): 21 min on 4 vCPUs (Intel Xeon Platinum 8488C)."]}}